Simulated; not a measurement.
{"formula": "Cu2FeSnS4", "space_group": "I-42m", "property": "effective masses", "method": {"name": "r²SCAN without spin–orbit coupling or phonons, as the bare bands' conductivity masses, averaged over each edge's carriers at 300 K", "program": "The DFT code and BoltzTraP2 26.3.1", "known_error": "We have no test on magnets, whose masses depend strongly on the functional."}, "notes": ["A carrier's mass is the harmonic mean over directions.", "The distance to the next band is the least at one k-point, among the states within 0.1 eV of the edge.", "The masses are averaged over magnetic domains.", "The moments are held in their order, which a real crystal may have lost at 300 K. Another order, even of nearly the same energy, can halve or double a heavy mass.", "Values are capped at 50 mₑ. A heavier mass is only rough, and the interpolation's noise can make it far too light.", "The remaining notes are on the crystal's structure and ground state.", "r²SCAN can choose the wrong magnetic order, or give one to a crystal that really has none."], "caution": "Some of these results are doubtful; see the notes after them.", "values": {"electron_mass_mₑ": 1.0, "electron_masses_by_direction_mₑ": {"in the ab plane": 0.74, "along c": 4.1}, "electron_density_of_states_mass_mₑ": 1.9, "effective_density_of_conduction_states_at_300_K_per_cm3": 6.5e+19, "distance_to_the_next_conduction_band_of_its_spin_eV": 0.13, "hole_mass_mₑ": 1.5, "hole_masses_by_direction_mₑ": {"in the ab plane": 1.0, "along c": "over 50"}, "hole_density_of_states_mass_mₑ": 3.6, "effective_density_of_valence_states_at_300_K_per_cm3": 1.7e+20, "distance_to_the_next_valence_band_of_its_spin_eV": 0.44}, "structure": {"cell": {"a": 5.447, "c": 10.626}, "sites": [["Cu", "4d", 0, 0.5, 0.25], ["Fe", "2a", 0, 0, 0], ["Sn", "2b", 0, 0, 0.5], ["S", "8i", 0.2391, 0.2391, 0.1321]], "relaxed_in": "r²SCAN", "starting_structure": "a measured one from the Crystallography Open Database"}, "ground_state": {"method": "r²SCAN", "program": "dft", "energy_above_hull_meV_per_atom": 21, "magnetic_order": "antiferromagnetic"}, "notes_on_the_results": {"notes": ["Holes: 1.01 mₑ in the ab plane and 52 along c, with a harmonic mean of 1.50. Their density-of-states mass, with all bands and valleys, is 3.56 mₑ. At the edge's own wavevector, the next band of its spin lies 0.65 eV lower. Among the states within 0.1 eV of the edge, that vertical distance falls to about 0.44 eV.", "HSE06 puts a band edge in another valley, so the masses may differ from these.", "The gap of these bands, 0.54 eV, is well under HSE06's, 1.52, but HSE06 can overstate the gaps of such compounds, so either may be the nearer.", "The real crystal may be a metal, without these band edges.", "The magnetic cell is twice as large as the crystal's primitive cell. That folds the bands, so the next band can be the same one, brought from another wavevector.", "The remaining notes are on the crystal's structure and ground state.", "Without a U, the gap in r²SCAN of a compound with moments on an open d shell can be several times too narrow."]}, "run_times": {"this_property": ["r²SCAN single point with band energies, 7 runs (16 atoms, 128 k-points, spin-polarised): from 16 s (bands at 2 k-points) to 4.4 min (bands at 254 k-points) on 16 vCPUs, summing to 13 min.", "BoltzTraP2, band interpolation and Boltzmann transport (16 atoms, 12 bands, 514 irreducible k-points): 21 s on 4 vCPUs (AMD EPYC).", "Together these used 3.4 vCPU-hours."]}}